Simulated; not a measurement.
{"formula": "K2PuBr4Cl2", "space_group": "C2/m", "property": "altermagnetism and spin splitting", "method": {"name": "r²SCAN+U (U = 1 eV on Pu)", "program": "dft", "known_error": "Its classing of a given order agreed with a second analysis for all 137 antiferromagnets in our tests, so it is as sure as the calculated order and structure."}, "notes": ["These values belong to the calculated collinear order, which may well not be the real one, and another order would have others.", "In the calculated order, spins are opposed in half of the Pu–Pu pairs at 7.50 Å and in half at 7.53 Å. The real crystal's pattern can be another.", "The values leave out spin–orbit coupling.", "The remaining notes are on the crystal's structure and ground state.", "The moments on plutonium are the spins alone, without the orbital moment, which opposes the spin and is usually as large or larger. The real moments on plutonium, and their order, may be quite different, or they may vanish.", "r²SCAN+U can choose the wrong magnetic order, or give one to a crystal that really has none."], "values": {"is_altermagnet": false, "largest_spin_moment_within_a_sphere_μB": 3.91}, "structure": {"cell": {"a": 13.025, "b": 7.58, "c": 7.803, "beta": 127.18}, "sites": [["K", "4i", 0.2457, 0, 0.75], ["Pu", "2a", 0, 0, 0], ["Br", "8j", 0.0463, 0.2519, 0.2953], ["Cl", "4i", 0.2395, 0, 0.1458]], "relaxed_in": "r²SCAN+U (U = 1 eV on Pu)", "starting_structure": "a calculated one from the Alexandria database"}, "ground_state": {"method": "r²SCAN+U", "program": "dft", "energy_above_hull_meV_per_atom": 20, "magnetic_order": "antiferromagnetic"}, "notes_on_the_results": {"notes": ["It isn't an altermagnet, since a translation takes one spin's atoms to the other's, which makes the two spins' bands the same at every k-point. None of the orders that were searched is one.", "The remaining notes are on the crystal's structure and ground state.", "The spins lie 7.5 Å or more apart and hardly couple, so they would be paramagnetic at all but the lowest temperatures."]}}